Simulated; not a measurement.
{"fragment": "H", "formula": "H", "covered_by": "(MeCp)*, 3 in the cell, or 1.9 a nm²", "abbreviations": {"MeCp": "methylcyclopentadienyl, C6H7"}, "face": "Ru(0001)", "about": "Part of a network of reactions for the thermal atomic layer deposition of Ru on itself. The slab was cut from the crystal at rev-vdW-DF2's lattice (a = 2.711, c = 4.276 Å), and is 6.4 Å thick, with its lowest 50% of atoms held. In rev-vdW-DF2's tests of this slab with Cl, CO and an adatom, a finer k-mesh than the energies' moved an energy of adsorption by up to 0.01 eV (0.5%), a wider cell (where the site was the same) by 0.01 eV (0.6%), and more held layers by 0.07 eV (3.3%), where the percentages are of those energies' mean size.", "method": "Plane-wave PAW DFT in our DFT code. rev-vdW-DF2 made the structures and vibrations, from starts that learned potentials proposed, and r²SCAN+rVV10, optB88-vdW and RPBE are single points on those structures. optB88-vdW is close kin to rev-vdW-DF2, so their agreement shows little. RPBE has no dispersion, so it binds large fragments too weakly, to the slab and to each other. A star marks what is adsorbed. Energies are electronic, with no zero-point energy unless they say so. PET-MAD ran with D3 dispersion. The slab is Ru100, with its lowest 50 atoms held, in a cell of 1.59 nm² by 22.5 Å, with a dipole correction. Its k-mesh is 2×2 shifted for structures and 3×3 shifted for energies, which are extrapolated from a Gaussian smearing of 0.2 eV. Each energy had a search for lower electronic states. rev-vdW-DF2's also tested for a magnet, and the other methods have spin only where it found one. In a bond or a structure the slab's atoms are marked (s) and the layer's (l), and z is from the slab's highest atom under the layer alone. Atoms count as bonded within 1.22 times the sum of their covalent radii plus 0.1 Å, and hollows of different stacking aren't told apart. Wavenumbers are with the slab held still, so by the reduced mass the stretch of a bond to one of its atoms is too low, by up to about half where that atom is much the lighter. The layer is held still too, so the stretch of a heavy atom's bond to one of its light atoms can be several times too low. The layer's copies are spectators, and whatever the equation names is added to them. Every structure has that same count, which stay whole on the slab but are arranged anew, and its energy is taken against the layer alone, as its own search arranged it, which needn't be the lowest way. What is added can squeeze the spectators into the rest of a small cell, which can cost more than on a wide face at this coverage. Only a metal atom that is added, bare or in a complex, may bond to spectators, and not if one of its ligands is their like. Any other bond to one counts as another species, and so as another step. Whether such a layer would form, or last at a process's temperature, isn't tested here.", "the_layer_alone_in_rev-vdW-DF2": {"copies_by_their_bonds": {"C to 1 Ru (×5)": 2, "C to 1 Ru (×4); C to 2 Ru": 1}}, "known_errors": ["Against 9 binding energies of H, O and small molecules on Ru, Rh and Ir, derived from measurements, the mean absolute error was 0.33 eV (29% of the mean size) in rev-vdW-DF2, 0.49 (43%) in r²SCAN+rVV10, 0.33 (29%) in optB88-vdW and 0.29 (25%) in RPBE. In rev-vdW-DF2, all of them were too strong. RPBE's error is mostly that of NH₃ and two alkanes, which it binds too weakly or not at all. In rev-vdW-DF2, 7 differences between them of over 0.2 eV (0.61 on average) were 25% off, and 100% had the right sign. So rev-vdW-DF2 missed our pass mark (0.2 eV and 25%, with differences under 50% off and 85% right in sign). Trends between faces are barely tested. No measured case had a halogen, a precursor or a large ligand, or was on Mo or a compound.", "That check is of clean faces. Among spectators only two values were checked, water's binding among O on Ru and CO's barrier to burning among O on Rh (with 0.44 of a layer, against the measured 0.5), and the mean absolute error was 0.18 eV (20% of the mean size) in rev-vdW-DF2, 0.33 (37%) in r²SCAN+rVV10, 0.18 (21%) in optB88-vdW and 0.27 (30%) in RPBE. These are too few for a pass.", "A lower arrangement may exist. A fragment that is no step's reactant has seldom had such a start.", "Of 161 random states and tops on covered faces, a search twice as long from another seed found one lower by over 0.1 eV for 29 (18%), by 1.12 eV at most, and only a higher one for 25. It found one for 1 of the 2 that had none.", "In 14 random cases with no spin in the narrower cells, VASP's r²SCAN+rVV10 gave the saddles' heights over their two ends within 0.008 eV of this program's on average (1.0% of their mean size), and 0.04 eV at worst."], "search": "The learned potential PET-MAD relaxed 73 starts, and then 32 changes to the lowest. Some were set aside, as it bonded to a spectator (5 starts); a spectator broke up (3 starts). Another learned potential relaxed the lowest again. DFT relaxed 4 of the proposed structures.", "reaction": "0.5 H2(g) → H*", "its_energy_eV": {"covered": {"rev-vdW-DF2": -0.67, "r²SCAN+rVV10": -0.77, "optB88-vdW": -0.58, "RPBE": -0.46, "range": "0.31 eV, 50% of their mean size (0.19 eV without RPBE)", "signs": "agree"}, "clean": {"rev-vdW-DF2": -0.62, "r²SCAN+rVV10": -0.73, "optB88-vdW": -0.56, "RPBE": -0.47}}, "rise_from_the_clean_face_eV": {"rev-vdW-DF2": -0.05, "r²SCAN+rVV10": -0.04, "optB88-vdW": -0.03, "RPBE": 0.01, "range": "0.06 eV, of values near zero (0.02 eV without RPBE)", "signs": "too near zero to tell"}, "in_rev-vdW-DF2": {"bonded": "H to 3 Ru", "bonded_on_the_clean_face": "H to 3 Ru", "bonds_to_the_slab_Å": {"H1–Ru(s)": [1.9, 1.9, 1.92]}, "bader_charge_e": -0.28, "work_function_eV": {"the_layer_alone": 3.84, "with_it": 3.87}, "wavenumbers_cm-1": "761 798 1102", "to_the_nearest_spectators_Å": ["H1–H(l) 2.90", "H1–H(l) 3.95", "H1–H(l) 4.52"], "structure_Å": "H1 0.00 0.00 0.98; Ru(s) -1.37 0.79 -0.10; Ru(s) -0.01 -1.57 -0.10; Ru(s) 1.33 0.79 -0.11; H(l) 2.31 0.25 2.71; H(l) 0.34 -3.62 2.53; H(l) -3.61 -2.11 2.70"}, "notes": ["Some of the clean face's values are from a cell of another width."], "run_times": ["a search for a fragment's layers with the learned potential PET-MAD (217 atoms): 6,153 s on 16 vCPUs (AMD EPYC).", "anneals by molecular dynamics, and relaxations with a learned potential, and not DFT (139 atoms): 61 s on one shared H100.", "relaxations with a learned potential, and not DFT, 2 runs (139 to 140 atoms): 2 s each on one shared H100.", "rev-vdW-DF2 relaxation of a slab in our DFT code, 8 runs (139 to 140 atoms): 289 to 1,009 s each on 16 vCPUs (AMD EPYC, Intel Xeon).", "rev-vdW-DF2 single point on a slab in our DFT code, with a search for lower electronic states, 4 runs (139 to 140 atoms): 71 to 1,580 s each on 16 vCPUs (AMD EPYC, Intel Xeon).", "a search for a fragment's poses with the learned potential PET-MAD (101 atoms): 45 s on 16 vCPUs (AMD EPYC).", "a search for a fragment's poses among spectators with the learned potential PET-MAD (140 atoms): 337 s on 16 vCPUs (AMD EPYC).", "r²SCAN+rVV10 single point on a slab in our DFT code, with a search for lower electronic states, 2 runs (139 to 140 atoms): 377 to 1,158 s each on 16 vCPUs (AMD EPYC).", "optB88-vdW single point on a slab in our DFT code, with a search for lower electronic states, 2 runs (139 to 140 atoms): 137 to 221 s each on 16 vCPUs (Intel Xeon).", "RPBE single point on a slab in our DFT code, with a search for lower electronic states, 2 runs (139 to 140 atoms): 64 to 122 s each on 16 vCPUs (AMD EPYC).", "rev-vdW-DF2 force constants of an adsorbate by finite differences in our DFT code (140 atoms): 452 s on 16 vCPUs (Intel Xeon)."]}